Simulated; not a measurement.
{"formula": "Li2ZnSnSe4", "space_group": "Pc", "property": "an insulator's quasiparticle gap, as photoemission measures it", "method": {"name": "G₀W₀, starting from the crystal as relaxed in r²SCAN", "program": "dft", "settings": {"start": "HSE06"}, "as_run": ["G₀W₀ from HSE06, by the DFT code, on the structure that r²SCAN relaxed in the DFT code, with the screening's full dependence on frequency and without spin–orbit coupling or phonons."], "by_quantity": ["band gap, least direct gap: G₀W₀ from HSE06"], "in_general": "One step of many-body perturbation theory corrects a starting functional's band edges for screened exchange and correlation. Excitons, phonons and spin–orbit coupling, which usually lower absorption edges, are left out. Started from r²SCAN it averaged 0.1 eV above 24 simple solids' measured gaps, and started from HSE06 0.3, scattering by 0.2. From r²SCAN, shallow filled d levels left gaps too narrow, by 1.4 eV in CuCl and 0.5 in ZnO, probably partly because our basis is incomplete. The DFT code calculates the quasiparticle levels. Our own scripts extrapolate them in plane waves and k-points, interpolate the corrections onto the crystal's denser bands, and for heavy atoms may estimate spin–orbit coupling from its effect in r²SCAN."}, "notes": ["G₀W₀ from HSE06, by the DFT code, on the structure that r²SCAN relaxed in the DFT code, with the screening's full dependence on frequency and without spin–orbit coupling or phonons."], "values": {"band_gap_by_G₀W₀_from_HSE06_in_eV": 3.3, "least_direct_gap_by_G₀W₀_from_HSE06_in_eV": 3.3, "excess_of_the_least_direct_gap_over_the_band_gap_by_G₀W₀_from_HSE06_in_eV": 0}, "structure": {"cell": {"a": 6.732, "b": 7.068, "c": 10.738, "beta": 128.78}, "sites": [["Li", "2a", 0, 0.1598, 0], ["Li", "2a", 0.2534, 0.335, 0.755], ["Zn", "2a", 0.7475, 0.3249, 0.2509], ["Sn", "2a", 0.4995, 0.1729, 0.5028], ["Se", "2a", 0.1166, 0.1822, 0.4982], ["Se", "2a", 0.382, 0.3277, 0.2515], ["Se", "2a", 0.6275, 0.1673, 0.0086], ["Se", "2a", 0.8689, 0.3455, 0.7507]], "relaxed_in": "r²SCAN", "starting_structure": "a measured one from the Crystallography Open Database"}, "notes_on_the_results": {"notes": ["Band gap by G₀W₀: 3.30 eV, direct, at Γ.", "In HSE06, G₀W₀'s two edge states lie 2.58 eV apart. With bare exact exchange in place of HSE06's exchange and correlation they would lie 8.2 eV apart, so screening takes back 4.9 eV. The quasiparticles' weights Z are 0.79 at the top and 0.81 at the bottom.", "Convergence: 16 k-points, with the screening and the empty bands cut off at 100 eV, give an unconverged 3.29 eV. Extrapolating the mesh, from 8 and 16 points, changes that by +0.01 eV. Extrapolating the basis, by runs with harder PAW files and cutoffs of up to 260 eV on a coarser mesh, from r²SCAN, and by a remainder that is fitted to higher cutoffs in small cells, changes it by +0.01 eV. The numerical error is about ±0.05 eV, mostly from the basis.", "Spin–orbit coupling narrows r²SCAN's gap by 0.10 eV."], "on_the_method": {"caveats": ["The numerical error is about ±0.05 eV, mostly from the basis."], "uncertainty_of_the_calculation": {"band gap": "0.05 eV"}}}, "run_times": {"this_calculation": ["G₀W₀@HSE06 quasiparticle energies with their ground state, 2 runs (16 atoms, 1,000 bands, 100 eV screening cutoff): 71 s (8 k-points) and 96 s (16 k-points) on 16 vCPUs.", "G₀W₀@r²SCAN quasiparticle energies with their ground state, 2 runs (16 atoms, 2 k-points): 12 s (1,000 bands, 100 eV screening cutoff) and 21 s (1,085 bands, 105 eV screening cutoff) on 4 vCPUs (AMD EPYC).", "G₀W₀@r²SCAN quasiparticle energies with their ground state (16 atoms, 2 k-points, 2,029 bands, 165 eV screening cutoff): 20 s on 16 vCPUs (AMD EPYC).", "G₀W₀@r²SCAN quasiparticle energies with their ground state (16 atoms, 2 k-points, 3,904 bands, 260 eV screening cutoff): 26 s on 60 vCPUs (AMD EPYC).", "r²SCAN single point with band energies (16 atoms, 36 k-points, bands at 3 k-points): 34 s on 4 vCPUs (Intel Xeon).", "r²SCAN+SOC single point with band energies (16 atoms, 36 k-points, with a search for the band edges over many further k-points): 34 s on 16 vCPUs (AMD EPYC).", "Together these used 89 vCPU-minutes."]}}